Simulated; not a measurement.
{"formula": "Ti4C3", "space_group": "R-3m", "property": "electric field gradients and quadrupole couplings", "method": {"name": "r²SCAN", "program": "dft", "known_error": "In our tests on 74 crystals, 83 quadrupole couplings of various elements lay typically 10% from the measured ones, and within 25% four times in five, though small ones can be far off."}, "notes": ["The gradients are for atoms at rest. Vzz is the tensor's principal value of largest size. A coupling is the size of eQVzz/h, for the isotope's tabulated quadrupole moment Q (Stone, IAEA, INDC(NDS)-0833, 2021). A site's number counts its element's sites in the structure's order."], "caution": "Some of these results are doubtful; see the notes after them.", "values": {"sites": {"Ti1": {"Vzz_1e21_V_per_m2": 1.95, "asymmetry": 0.0, "Vzz_axis": "along c", "isotope": "49Ti", "quadrupole_coupling_size_MHz": 11.6, "highest_NQR_line_MHz": 2.49}, "Ti2": {"Vzz_1e21_V_per_m2": -0.03}, "C1": {"Vzz_1e21_V_per_m2": 0.46, "asymmetry": 0.0}, "C2": {"Vzz_1e21_V_per_m2": 0.41, "asymmetry": 0.0}}}, "structure": {"cell": {"a": 3.074, "c": 29.578}, "sites": [["Ti", "6c", 0, 0, 0.1223], ["Ti", "6c", 0, 0, 0.2927], ["C", "3a", 0, 0, 0], ["C", "6c", 0, 0, 0.4195]], "relaxed_in": "r²SCAN", "starting_structure": "a calculated one from the Open Quantum Materials Database"}, "ground_state": {"method": "r²SCAN", "program": "dft", "energy_above_hull_meV_per_atom": 57, "magnetic_order": "none"}, "notes_on_the_results": {"notes": ["At C1 and C2, a coarser mesh of k-points may change the gradient by up to a quarter, or by 0.04 × 10²¹ V/m² where it is small.", "At Ti2 the asymmetry comes out as 0.00, with Vzz along c, and 49Ti's coupling and highest NQR line as 0.195 and 0.042 MHz. Only Vzz is given as a value, and it shows only that the gradient is near zero, since in a metal so small a one may be mostly the k-mesh's noise."]}, "run_times": {"this_property": ["r²SCAN single point with electric field gradients (7 atoms, 5,292 k-points): 8 s on 16 vCPUs (AMD EPYC).", "r²SCAN single point with electric field gradients (7 atoms, 2,646 k-points): 17 s on 4 vCPUs (AMD EPYC).", "Together these used 3.3 vCPU-minutes."]}}